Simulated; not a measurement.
{"material": "amorphous Ta₀.₉B₀.₁O₂.₄ on Si", "family": "amorphous insulators on silicon, germanium and other cubic channels", "design": {"channel": "Si", "host": "Ta", "guest": "B", "share": 0.1, "nitrogen": 0}, "what": "one periodic stack of amorphous Ta₀.₉B₀.₁O₂.₄ and Si(001), with two interfaces", "formula": "Ta29B3O93Si88", "method": "A stack is periodic, with two abrupt interfaces on Si(001), and has no native oxide, interlayer, hydrogen or fixed charge. The insulator has just enough extra anions to take the electrons of the faces' cut bonds. The insulator was melted and quenched between the faces by the learned potential PET-MAD, with every mass set to 25 u, under restraints that keep the channel whole, its back bonds free of anions, the anions apart and the film unpolarised. Then r²SCAN relaxed it for up to about eight steps at one k-point, with the channel's inner planes held, and lined up the two sides by the potentials at their atoms. The insulator's edges are medians over 6 cells of the glass alone, which PET-MAD quenched and r²SCAN relaxed. They are from PBE0 with 1/ε∞ of exact exchange, in one snapshot of PET-MAD's zero-point and 300 K vibrations. The channel's edges are HSE06's at r²SCAN's lattice, with the valence edge raised as spin–orbit coupling raises r²SCAN's. The code is our DFT code, but for the channel's lattice and spin–orbit shift and the glass's ε∞, which are VASP's.", "check_against_measurements": {"summary": "This method failed its check, against internal photoemission from one group on 12 channels and photoemission from seven groups on silicon. Between channels, a change in the insulator's conduction edge over the channel's valence edge was 0.68 eV off (root mean square), where 0.5 was allowed and predicting no change gives 0.70. A change of insulator was 0.69 eV off for electrons, against 0.64, and 0.87 for holes, against 0.92. Without silica, both were about twice as far off as predicting no change. Against internal photoemission, the conduction edges of insulators other than silica lay 0.5 eV too low on silicon, on average, and 0.5 eV too high on germanium. Barriers for holes were 0.7 eV too high on average, and Al₂O₃'s and HfO₂'s on silicon 0.9 to 2.3 eV too high. Nine of the alloy channels weren't compared, SiGe among them. The channel's gap, which the barrier for electrons subtracts, is unchecked, as are the density, the permittivity and the bonds.", "properties": {}}, "caveats": ["The potential feels no long-range field, and it sets where the ions near the interface end up, and so the interface's dipole. Melting eight pairs again in r²SCAN moved their mean barriers by up to 0.7 eV, and the standard errors leave that out.", "A stack has a gap if r²SCAN gives it over 0.3 eV at its one k-point. The others are averaged in, and the mean is unsound if they are the majority.", "By our own rule, a cell is partly crystallised if its cations' strongest Bragg peak is over half a perfect crystal's. Glassy ones have 0.15 to 0.4 of it, and some lie between.", "The hybrid's gaps of these glasses can miss those of real films by about 2 eV either way. Silica's is 9.9 eV against a measured 8.9 (Afanas'ev and Stesmans, 2000)."], "against_photoemission": "This very pair wasn't compared. In the check's Ta₂O₅ on Si, the barrier for holes is 0.53 eV above one group's measured value. This design may miss by another amount.", "this_stack": {"electron_barrier_ev": 0.439, "hole_barrier_ev": 4.031, "r2scan_gap_at_one_k_point_ev": 0.675}, "mean_of_all_stacks": {"electron_barrier_ev": 0.536, "hole_barrier_ev": 3.937, "percent_with_a_gap": 80.0}, "partly_crystallised": false, "strongest_bragg_peak_of_the_cations": 0.262, "mean_atom_of_the_channel_faces": {"bonds_to_insulator_anions": 2.062, "bonds_to_insulator_cations": 0.0, "bonds_along_the_face": 0.0, "share_with_under_four_bonds": 0.0}, "largest_force_left_ev_angstrom": 0.046, "quench_ps": 13.8, "structure_from_learned_potential": {"lattice_angstrom": [[10.88, 0.0, 0.0], [0.0, 10.88, 0.0], [0.0, 0.0, 31.372]], "sites_fractional": [["Si", 0.0368, 0.0277, 0.4358], ["Si", 0.2638, 0.2155, 0.437], ["Si", 0.9721, 0.4692, 0.4348], ["Si", 0.281, 0.7618, 0.433], ["Si", 0.4828, 0.9731, 0.4289], ["Si", 0.7521, 0.2746, 0.4343], ["Si", 0.5367, 0.5331, 0.4303], ["Si", 0.7464, 0.7357, 0.4275], ["Si", 0.1364, 0.3679, 0.3975], ["Si", 0.3792, 0.1153, 0.3856], ["Si", 0.1297, 0.8733, 0.3927], ["Si", 0.3813, 0.6238, 0.3886], ["Si", 0.6261, 0.3798, 0.3873], ["Si", 0.8774, 0.1283, 0.3952], ["Si", 0.6321, 0.8752, 0.3876], ["Si", 0.8837, 0.6176, 0.3881], ["Si", 0.0037, 0.2522, 0.3499], ["Si", 0.2472, 0.9953, 0.3455], ["Si", 0.0043, 0.7516, 0.3476], ["Si", 0.2486, 0.4965, 0.3492], ["Si", 0.5004, 0.2509, 0.3463], ["Si", 0.7564, 0.006, 0.3479], ["Si", 0.5027, 0.7516, 0.3455], ["Si", 0.7523, 0.5017, 0.3448], ["Si", 0.125, 0.125, 0.3034], ["Si", 0.375, 0.375, 0.3034], ["Si", 0.125, 0.625, 0.3034], ["Si", 0.375, 0.875, 0.3034], ["Si", 0.625, 0.125, 0.3034], ["Si", 0.875, 0.375, 0.3034], ["Si", 0.625, 0.625, 0.3034], ["Si", 0.875, 0.875, 0.3034], ["Si", 0.0, 0.0, 0.2601], ["Si", 0.25, 0.25, 0.2601], ["Si", 0.0, 0.5, 0.2601], ["Si", 0.25, 0.75, 0.2601], ["Si", 0.5, 0.0, 0.2601], ["Si", 0.75, 0.25, 0.2601], ["Si", 0.5, 0.5, 0.2601], ["Si", 0.75, 0.75, 0.2601], ["Si", 0.125, 0.375, 0.2167], ["Si", 0.375, 0.125, 0.2167], ["Si", 0.125, 0.875, 0.2167], ["Si", 0.375, 0.625, 0.2167], ["Si", 0.625, 0.375, 0.2167], ["Si", 0.875, 0.125, 0.2167], ["Si", 0.625, 0.875, 0.2167], ["Si", 0.875, 0.625, 0.2167], ["Si", 0.0, 0.25, 0.1734], ["Si", 0.25, 0.0, 0.1734], ["Si", 0.0, 0.75, 0.1734], ["Si", 0.25, 0.5, 0.1734], ["Si", 0.5, 0.25, 0.1734], ["Si", 0.75, 0.0, 0.1734], ["Si", 0.5, 0.75, 0.1734], ["Si", 0.75, 0.5, 0.1734], ["Si", 0.125, 0.125, 0.13], ["Si", 0.375, 0.375, 0.13], ["Si", 0.125, 0.625, 0.13], ["Si", 0.375, 0.875, 0.13], ["Si", 0.625, 0.125, 0.13], ["Si", 0.875, 0.375, 0.13], ["Si", 0.625, 0.625, 0.13], ["Si", 0.875, 0.875, 0.13], ["Si", 0.995, 0.0055, 0.0839], ["Si", 0.2415, 0.2567, 0.0855], ["Si", 0.9877, 0.512, 0.087], ["Si", 0.2449, 0.7585, 0.0835], ["Si", 0.4914, 0.0064, 0.088], ["Si", 0.7447, 0.2554, 0.086], ["Si", 0.4887, 0.5075, 0.0871], ["Si", 0.7494, 0.7539, 0.0866], ["Si", 0.1038, 0.3825, 0.0447], ["Si", 0.3691, 0.131, 0.0433], ["Si", 0.1203, 0.8885, 0.0374], ["Si", 0.3677, 0.6279, 0.04], ["Si", 0.6157, 0.3881, 0.0452], ["Si", 0.8656, 0.1307, 0.0399], ["Si", 0.6162, 0.8786, 0.048], ["Si", 0.8647, 0.6327, 0.039], ["Si", 0.9397, 0.3029, 0.0004], ["Si", 0.2346, 0.0376, 0.9944], ["Si", 0.0179, 0.7331, 0.9958], ["Si", 0.2132, 0.5175, 0.0005], ["Si", 0.5148, 0.2412, 0.0033], ["Si", 0.7103, 0.0203, 0.003], ["Si", 0.5204, 0.7393, 0.0015], ["Si", 0.7209, 0.5135, 0.9963], ["O", 0.8344, 0.4034, 0.9921], ["Ta", 0.2099, 0.4281, 0.7177], ["O", 0.4554, 0.8995, 0.6194], ["O", 0.8483, 0.5529, 0.6761], ["B", 0.2903, 0.2151, 0.7772], ["O", 0.1628, 0.9844, 0.5846], ["O", 0.6726, 0.4751, 0.9435], ["O", 0.2258, 0.5821, 0.7503], ["O", 0.9356, 0.0334, 0.6273], ["O", 0.006, 0.5315, 0.4804], ["O", 0.7246, 0.7212, 0.6239], ["O", 0.2094, 0.1749, 0.8943], ["O", 0.4092, 0.0933, 0.5476], ["Ta", 0.9909, 0.4838, 0.8524], ["Ta", 0.3113, 0.6218, 0.8634], ["O", 0.651, 0.1277, 0.5482], ["Ta", 0.9175, 0.8383, 0.5154], ["O", 0.2755, 0.5207, 0.6691], ["Ta", 0.9422, 0.7954, 0.8894], ["O", 0.3174, 0.9906, 0.8556], ["O", 0.2469, 0.7467, 0.6042], ["Ta", 0.6625, 0.9937, 0.9021], ["O", 0.0232, 0.3526, 0.5421], ["O", 0.7976, 0.8723, 0.8863], ["O", 0.4854, 0.3271, 0.5463], ["O", 0.0786, 0.2339, 0.6032], ["O", 0.264, 0.1277, 0.7456], ["Ta", 0.1534, 0.2949, 0.9339], ["O", 0.0872, 0.8061, 0.5295], ["O", 0.6834, 0.9664, 0.6189], ["Ta", 0.6069, 0.8349, 0.645], ["Ta", 0.0981, 0.0144, 0.7436], ["Ta", 0.66, 0.2754, 0.6801], ["O", 0.6249, 0.639, 0.99], ["O", 0.641, 0.6363, 0.4412], ["O", 0.3714, 0.5896, 0.5531], ["O", 0.1065, 0.3853, 0.8829], ["O", 0.4529, 0.014, 0.708], ["O", 0.4955, 0.6838, 0.6501], ["Ta", 0.8861, 0.4998, 0.733], ["Ta", 0.2945, 0.7389, 0.7586], ["Ta", 0.2342, 0.718, 0.5386], ["O", 0.2726, 0.7668, 0.6962], ["O", 0.4604, 0.7804, 0.7458], ["O", 0.4795, 0.2998, 0.9551], ["Ta", 0.7755, 0.0817, 0.5855], ["O", 0.2439, 0.4308, 0.9576], ["B", 0.9979, 0.2615, 0.5699], ["O", 0.3686, 0.6843, 0.8127], ["O", 0.4626, 0.0001, 0.797], ["O", 0.9838, 0.8866, 0.7348], ["O", 0.9879, 0.1526, 0.7307], ["O", 0.5033, 0.0537, 0.9202], ["O", 0.3014, 0.7571, 0.8965], ["O", 0.6487, 0.4333, 0.653], ["O", 0.6825, 0.1441, 0.724], ["O", 0.3135, 0.1019, 0.6301], ["O", 0.9622, 0.1386, 0.8699], ["O", 0.2676, 0.3364, 0.768], ["O", 0.8667, 0.3839, 0.8726], ["Ta", 0.5206, 0.1811, 0.5078], ["O", 0.343, 0.8555, 0.5382], ["O", 0.6808, 0.847, 0.7825], ["O", 0.1005, 0.0703, 0.8023], ["O", 0.7835, 0.3567, 0.7237], ["O", 0.0774, 0.9082, 0.8822], ["O", 0.6553, 0.2512, 0.4736], ["Ta", 0.55, 0.4013, 0.9136], ["O", 0.8621, 0.3714, 0.4473], ["Ta", 0.793, 0.2193, 0.8699], ["Ta", 0.3488, 0.1391, 0.6867], ["O", 0.3699, 0.2358, 0.4736], ["O", 0.6374, 0.5386, 0.5716], ["O", 0.7512, 0.1556, 0.922], ["O", 0.041, 0.4386, 0.7127], ["O", 0.1796, 0.1708, 0.9782], ["O", 0.4259, 0.5028, 0.887], ["Ta", 0.4059, 0.9069, 0.9132], ["O", 0.838, 0.0103, 0.7789], ["O", 0.6497, 0.8729, 0.7001], ["O", 0.7241, 0.9465, 0.9586], ["O", 0.9898, 0.2875, 0.9506], ["O", 0.1546, 0.5857, 0.8468], ["O", 0.877, 0.4865, 0.5908], ["O", 0.382, 0.8694, 0.4428], ["Ta", 0.1134, 0.0647, 0.8616], ["O", 0.4893, 0.2463, 0.6804], ["O", 0.887, 0.6755, 0.5376], ["O", 0.8401, 0.6626, 0.7501], ["O", 0.6278, 0.3191, 0.8713], ["O", 0.5302, 0.0387, 0.4721], ["O", 0.6147, 0.1338, 0.9956], ["O", 0.9533, 0.479, 0.7924], ["O", 0.8102, 0.7972, 0.4689], ["Ta", 0.8544, 0.8264, 0.7739], ["O", 0.9379, 0.7965, 0.8223], ["O", 0.9684, 0.7808, 0.9492], ["O", 0.8941, 0.1956, 0.5642], ["O", 0.2786, 0.9707, 0.9508], ["O", 0.2036, 0.8764, 0.7691], ["O", 0.7311, 0.2004, 0.6351], ["Ta", 0.3442, 0.9755, 0.5817], ["O", 0.3385, 0.174, 0.8145], ["Ta", 0.5496, 0.9224, 0.7515], ["Ta", 0.5032, 0.4929, 0.539], ["Ta", 0.0942, 0.0765, 0.6282], ["O", 0.8366, 0.9411, 0.5523], ["O", 0.1299, 0.5798, 0.5596], ["Ta", 0.829, 0.1643, 0.7572], ["O", 0.9817, 0.9668, 0.4784], ["O", 0.2503, 0.6927, 0.4781], ["O", 0.121, 0.627, 0.9831], ["O", 0.5018, 0.495, 0.4794], ["O", 0.8144, 0.254, 0.8052], ["O", 0.1476, 0.1237, 0.4496], ["O", 0.5509, 0.864, 0.8812], ["B", 0.3751, 0.0523, 0.8233], ["Ta", 0.9827, 0.5252, 0.5411], ["O", 0.4659, 0.81, 0.9599], ["Ta", 0.7513, 0.5493, 0.6243], ["Ta", 0.3253, 0.6773, 0.6504], ["O", 0.2446, 0.2868, 0.6854], ["O", 0.1606, 0.0302, 0.6846], ["O", 0.6972, 0.0793, 0.8497], ["O", 0.9279, 0.6227, 0.8803]]}, "structure_after_r2scan": {"lattice_angstrom": [[10.88, 0.0, 0.0], [0.0, 10.88, 0.0], [0.0, 0.0, 31.372]], "sites_fractional": [["Si", 0.0407, 0.024, 0.4346], ["Si", 0.2641, 0.2099, 0.4372], ["Si", 0.9726, 0.4632, 0.4342], ["Si", 0.2833, 0.7596, 0.4324], ["Si", 0.4842, 0.9675, 0.4285], ["Si", 0.7533, 0.2724, 0.4352], ["Si", 0.5341, 0.5315, 0.4329], ["Si", 0.7446, 0.7286, 0.4284], ["Si", 0.138, 0.3646, 0.3982], ["Si", 0.3813, 0.1124, 0.3861], ["Si", 0.1314, 0.8703, 0.3922], ["Si", 0.3829, 0.621, 0.3891], ["Si", 0.6245, 0.3781, 0.3895], ["Si", 0.8781, 0.1256, 0.3962], ["Si", 0.6344, 0.8708, 0.3883], ["Si", 0.8834, 0.6139, 0.3889], ["Si", 0.0032, 0.2508, 0.35], ["Si", 0.2479, 0.9946, 0.3453], ["Si", 0.0027, 0.7498, 0.3476], ["Si", 0.2483, 0.4954, 0.3492], ["Si", 0.5005, 0.2506, 0.3465], ["Si", 0.7562, 0.0045, 0.3481], ["Si", 0.5028, 0.7504, 0.3456], ["Si", 0.7499, 0.4999, 0.3454], ["Si", 0.125, 0.125, 0.3034], ["Si", 0.375, 0.375, 0.3034], ["Si", 0.125, 0.625, 0.3034], ["Si", 0.375, 0.875, 0.3034], ["Si", 0.625, 0.125, 0.3034], ["Si", 0.875, 0.375, 0.3034], ["Si", 0.625, 0.625, 0.3034], ["Si", 0.875, 0.875, 0.3034], ["Si", 0.0, 0.0, 0.2601], ["Si", 0.25, 0.25, 0.2601], ["Si", 0.0, 0.5, 0.2601], ["Si", 0.25, 0.75, 0.2601], ["Si", 0.5, 0.0, 0.2601], ["Si", 0.75, 0.25, 0.2601], ["Si", 0.5, 0.5, 0.2601], ["Si", 0.75, 0.75, 0.2601], ["Si", 0.125, 0.375, 0.2167], ["Si", 0.375, 0.125, 0.2167], ["Si", 0.125, 0.875, 0.2167], ["Si", 0.375, 0.625, 0.2167], ["Si", 0.625, 0.375, 0.2167], ["Si", 0.875, 0.125, 0.2167], ["Si", 0.625, 0.875, 0.2167], ["Si", 0.875, 0.625, 0.2167], ["Si", 0.0, 0.25, 0.1734], ["Si", 0.25, 0.0, 0.1734], ["Si", 0.0, 0.75, 0.1734], ["Si", 0.25, 0.5, 0.1734], ["Si", 0.5, 0.25, 0.1734], ["Si", 0.75, 0.0, 0.1734], ["Si", 0.5, 0.75, 0.1734], ["Si", 0.75, 0.5, 0.1734], ["Si", 0.125, 0.125, 0.13], ["Si", 0.375, 0.375, 0.13], ["Si", 0.125, 0.625, 0.13], ["Si", 0.375, 0.875, 0.13], ["Si", 0.625, 0.125, 0.13], ["Si", 0.875, 0.375, 0.13], ["Si", 0.625, 0.625, 0.13], ["Si", 0.875, 0.875, 0.13], ["Si", 0.9991, 0.0025, 0.084], ["Si", 0.2451, 0.2522, 0.0858], ["Si", 0.9911, 0.5089, 0.0874], ["Si", 0.2482, 0.7548, 0.0838], ["Si", 0.4946, 0.0039, 0.0885], ["Si", 0.7483, 0.2514, 0.0863], ["Si", 0.4921, 0.5038, 0.0873], ["Si", 0.7516, 0.752, 0.0868], ["Si", 0.1076, 0.3768, 0.0458], ["Si", 0.3739, 0.1267, 0.0432], ["Si", 0.1256, 0.8837, 0.0374], ["Si", 0.3708, 0.6229, 0.0403], ["Si", 0.6191, 0.3823, 0.046], ["Si", 0.8704, 0.1267, 0.0399], ["Si", 0.6177, 0.8761, 0.0482], ["Si", 0.869, 0.6297, 0.0399], ["Si", 0.946, 0.2985, 0.0013], ["Si", 0.2457, 0.026, 0.9948], ["Si", 0.0236, 0.727, 0.9978], ["Si", 0.2168, 0.5106, 0.0024], ["Si", 0.5212, 0.235, 0.0042], ["Si", 0.7155, 0.0156, 0.0039], ["Si", 0.5254, 0.7326, 0.0029], ["Si", 0.7272, 0.5079, 0.9989], ["O", 0.8414, 0.399, 0.9921], ["Ta", 0.2367, 0.4266, 0.7091], ["O", 0.461, 0.8467, 0.6182], ["O", 0.8461, 0.5277, 0.6779], ["B", 0.3114, 0.2141, 0.7725], ["O", 0.1823, 0.9824, 0.5801], ["O", 0.6743, 0.4709, 0.946], ["O", 0.2719, 0.5726, 0.7411], ["O", 0.9523, 0.0173, 0.6244], ["O", 0.0116, 0.5257, 0.48], ["O", 0.7631, 0.7079, 0.6239], ["O", 0.2245, 0.1664, 0.8957], ["O", 0.4286, 0.069, 0.5487], ["Ta", 0.0094, 0.4713, 0.8523], ["Ta", 0.3318, 0.6143, 0.8577], ["O", 0.6574, 0.1307, 0.5496], ["Ta", 0.9212, 0.8334, 0.5137], ["O", 0.2993, 0.5173, 0.6597], ["Ta", 0.9633, 0.7854, 0.8902], ["O", 0.3401, 0.9911, 0.8526], ["O", 0.2511, 0.7551, 0.6016], ["Ta", 0.6795, 0.978, 0.9025], ["O", 0.0291, 0.3454, 0.5422], ["O", 0.8171, 0.8595, 0.8865], ["O", 0.4824, 0.3193, 0.5474], ["O", 0.0882, 0.2249, 0.6025], ["O", 0.2795, 0.1224, 0.7429], ["Ta", 0.1627, 0.2847, 0.9361], ["O", 0.0944, 0.8032, 0.5299], ["O", 0.6794, 0.9433, 0.609], ["Ta", 0.6296, 0.8106, 0.6411], ["Ta", 0.1181, 0.0072, 0.7423], ["Ta", 0.6778, 0.2544, 0.6832], ["O", 0.6341, 0.636, 0.993], ["O", 0.6402, 0.632, 0.4452], ["O", 0.3857, 0.5852, 0.5682], ["O", 0.1188, 0.372, 0.8834], ["O", 0.4663, 0.003, 0.7062], ["O", 0.5407, 0.6443, 0.6435], ["Ta", 0.9084, 0.4809, 0.7326], ["Ta", 0.3354, 0.7347, 0.7488], ["Ta", 0.2351, 0.7127, 0.5375], ["O", 0.3323, 0.7453, 0.6868], ["O", 0.4993, 0.7856, 0.7465], ["O", 0.4835, 0.2951, 0.9562], ["Ta", 0.7784, 0.0737, 0.5846], ["O", 0.2497, 0.4233, 0.9596], ["B", 0.0029, 0.2576, 0.571], ["O", 0.3849, 0.6752, 0.8065], ["O", 0.4907, 0.004, 0.795], ["O", 0.0047, 0.876, 0.7326], ["O", 0.0048, 0.1436, 0.7315], ["O", 0.5205, 0.0415, 0.9191], ["O", 0.3188, 0.7516, 0.8906], ["O", 0.6668, 0.3987, 0.6515], ["O", 0.694, 0.1059, 0.7321], ["O", 0.3453, 0.0757, 0.629], ["O", 0.9841, 0.1338, 0.8675], ["O", 0.2934, 0.3338, 0.7607], ["O", 0.8803, 0.3769, 0.8726], ["Ta", 0.5203, 0.1738, 0.5071], ["O", 0.3616, 0.8361, 0.5346], ["O", 0.7152, 0.849, 0.7762], ["O", 0.1296, 0.052, 0.801], ["O", 0.8039, 0.3271, 0.7242], ["O", 0.0956, 0.9029, 0.8833], ["O", 0.6556, 0.2489, 0.4751], ["Ta", 0.5581, 0.3941, 0.9146], ["O", 0.8617, 0.3697, 0.4503], ["Ta", 0.8093, 0.2097, 0.8718], ["Ta", 0.3636, 0.1285, 0.6845], ["O", 0.369, 0.2266, 0.4757], ["O", 0.6481, 0.5191, 0.5711], ["O", 0.7839, 0.1356, 0.9231], ["O", 0.065, 0.443, 0.7096], ["O", 0.1849, 0.1571, 0.9785], ["O", 0.4429, 0.4977, 0.8842], ["Ta", 0.4202, 0.8955, 0.9126], ["O", 0.8815, 0.9988, 0.7857], ["O", 0.6663, 0.8671, 0.694], ["O", 0.7304, 0.9356, 0.9602], ["O", 0.9983, 0.2806, 0.9515], ["O", 0.1757, 0.5673, 0.8442], ["O", 0.8878, 0.4806, 0.5921], ["O", 0.3819, 0.8675, 0.4446], ["Ta", 0.1346, 0.0573, 0.8612], ["O", 0.5071, 0.2346, 0.6884], ["O", 0.899, 0.6709, 0.5388], ["O", 0.8759, 0.6459, 0.7497], ["O", 0.646, 0.304, 0.8765], ["O", 0.5353, 0.0336, 0.4719], ["O", 0.6229, 0.1306, 0.9937], ["O", 0.9707, 0.4546, 0.7916], ["O", 0.8065, 0.7904, 0.4708], ["Ta", 0.8854, 0.8129, 0.7728], ["O", 0.963, 0.7799, 0.8224], ["O", 0.979, 0.7753, 0.9501], ["O", 0.8934, 0.1992, 0.5694], ["O", 0.2946, 0.9612, 0.951], ["O", 0.2337, 0.8669, 0.7574], ["O", 0.741, 0.1595, 0.6413], ["Ta", 0.3581, 0.9482, 0.5805], ["O", 0.3587, 0.1741, 0.8103], ["Ta", 0.5829, 0.937, 0.7482], ["Ta", 0.5044, 0.4841, 0.5422], ["Ta", 0.108, 0.0659, 0.6251], ["O", 0.8463, 0.9429, 0.5497], ["O", 0.1404, 0.5698, 0.5578], ["Ta", 0.8484, 0.1453, 0.7608], ["O", 0.9878, 0.9565, 0.4769], ["O", 0.252, 0.6857, 0.4774], ["O", 0.1247, 0.6194, 0.9849], ["O", 0.4914, 0.4999, 0.4829], ["O", 0.8293, 0.2414, 0.8067], ["O", 0.1491, 0.119, 0.4517], ["O", 0.5691, 0.8476, 0.8828], ["B", 0.3973, 0.0524, 0.8201], ["Ta", 0.9897, 0.5186, 0.5398], ["O", 0.4738, 0.7982, 0.9594], ["Ta", 0.7572, 0.5339, 0.6239], ["Ta", 0.3656, 0.6645, 0.6357], ["O", 0.2656, 0.2793, 0.6785], ["O", 0.1757, 0.029, 0.6819], ["O", 0.7125, 0.0706, 0.8512], ["O", 0.9553, 0.6114, 0.8821]]}, "definitions": "The barrier for holes is the channel's valence edge less the insulator's, and that for electrons is the insulator's conduction edge less the channel's. By our own rule, the glass's valence edge passes over one filled level for every 20 anions, which in oxides usually puts it 0.2 to 0.7 eV under the highest, and with nitrogen can put it further. Its conduction edge passes over up to as many empty levels that are spread over fewer than ten atoms.", "run_times": ["r²SCAN and HSE06 on the channel's crystal in our DFT code (8 atoms): 26 s on 16 vCPUs (Intel Xeon).", "melt, quench and vibrations of the glass with PET-MAD, 6 runs (102 atoms): 1,317 to 2,329 s each on 4 vCPUs (AMD EPYC, Intel Xeon).", "r²SCAN relaxation of the glass in our DFT code, 6 runs (102 atoms): 221 to 754 s each on 16 vCPUs (AMD EPYC, Intel Xeon).", "levels of the glass in our DFT code, once with HSE06 and twice with dielectric-dependent PBE0, 6 runs (102 atoms): 272 to 365 s each on 16 vCPUs (AMD EPYC, Intel Xeon).", "melt and quench of the insulator on the channel with PET-MAD, 10 runs (213 atoms): 473 to 894 s each on 16 vCPUs (Intel Xeon).", "r²SCAN relaxation of the stack in our DFT code, 10 runs (213 atoms): 121 to 299 s each on 16 vCPUs (AMD EPYC, Intel Xeon)."]}